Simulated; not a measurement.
{"material": "amorphous Si₆₂B₃₈ oxide", "nominal_atomic_percent": {"B": 13.52, "O": 64.41, "Si": 22.06}, "how_its_cells_were_made": "The learned potential PET-MAD-S 1.6 cooled 6 melts of about 103 atoms (starting temperature 4300 to 4500 K) at 120 K/ps, with its pressure corrected to DFT's, to 45% of their starting temperature, and then to 300 K in a few ps. VASP, in r²SCAN+rVV10 without spin, then relaxed each glass's atoms and volume at 0 K. Springs kept the hot anions from pairing. So fast a quench leaves more disorder than a real glass has, and the composition may really crystallise or unmix.", "cell": "Number 2 of 6. One cell's values scatter about the glass's.", "atoms_in_the_cell": {"B": 14, "O": 67, "Si": 23}, "structure": {"method": "A learned potential's quench, last relaxed in r²SCAN+rVV10 by our DFT code.", "cubic_cell_side_angstrom": 11.387, "positions_angstrom": {"B": [[7.3, 8.71, 4.0], [3.01, 1.0, 3.01], [6.21, 3.6, 3.17], [5.93, 4.54, 11.37], [7.93, 7.58, 10.57], [3.7, 3.4, 11.1], [2.69, 7.76, 5.76], [1.36, 6.36, 0.47], [5.51, 5.8, 2.2], [0.84, 0.1, 7.87], [0.87, 2.37, 6.71], [1.25, 3.0, 10.43], [0.63, 10.26, 5.55], [5.42, 2.74, 5.23]], "O": [[1.15, 1.41, 7.64], [1.88, 3.04, 6.08], [10.77, 9.95, 5.08], [5.53, 10.36, 9.97], [0.75, 10.58, 6.87], [3.77, 9.29, 3.28], [7.97, 1.88, 7.52], [8.13, 10.02, 0.55], [9.34, 3.99, 8.63], [8.48, 7.43, 0.43], [4.24, 3.35, 4.94], [6.68, 3.82, 7.9], [8.7, 7.51, 9.43], [3.15, 8.66, 6.69], [7.67, 0.55, 10.31], [7.68, 8.53, 2.69], [5.52, 1.97, 6.36], [9.3, 10.02, 9.51], [8.21, 9.14, 4.93], [3.56, 7.26, 4.82], [6.0, 4.95, 3.18], [8.98, 4.15, 1.78], [4.36, 1.14, 2.74], [8.79, 4.13, 6.16], [2.36, 6.94, 8.35], [10.19, 7.42, 5.08], [0.86, 9.7, 0.05], [10.05, 3.38, 4.08], [0.21, 4.18, 2.11], [1.37, 7.37, 5.79], [4.76, 8.14, 8.68], [3.67, 2.81, 0.96], [0.73, 2.07, 11.3], [2.26, 4.43, 3.79], [10.17, 9.01, 1.76], [2.62, 9.41, 9.31], [1.58, 6.12, 10.55], [0.67, 11.06, 9.16], [10.43, 1.9, 1.94], [2.35, 11.33, 2.47], [0.57, 6.38, 3.49], [4.91, 3.92, 10.67], [0.38, 3.63, 9.59], [7.26, 4.29, 11.07], [0.35, 7.21, 0.81], [6.02, 8.47, 4.4], [5.43, 1.01, 0.23], [6.14, 2.88, 1.98], [9.42, 2.66, 11.08], [1.27, 8.95, 2.51], [0.32, 8.29, 9.34], [11.25, 5.14, 5.69], [6.44, 2.92, 4.35], [9.54, 8.82, 7.17], [4.9, 6.96, 2.57], [5.59, 5.51, 0.88], [2.35, 1.82, 3.85], [10.95, 2.67, 6.45], [5.64, 1.42, 8.95], [1.75, 10.21, 4.77], [9.85, 5.14, 10.83], [2.58, 3.35, 10.32], [10.16, 0.22, 11.32], [2.12, 5.72, 1.42], [7.14, 9.23, 8.23], [6.62, 7.98, 10.48], [11.19, 5.9, 8.61]], "Si": [[2.68, 3.17, 4.69], [8.27, 3.51, 7.56], [3.22, 8.32, 8.26], [8.8, 4.11, 0.16], [1.09, 9.65, 9.83], [0.17, 6.59, 5.03], [10.54, 4.66, 9.43], [8.82, 10.91, 10.77], [4.59, 7.98, 3.78], [10.24, 3.41, 2.51], [4.94, 1.92, 1.46], [5.98, 8.94, 9.33], [0.99, 6.82, 9.19], [0.3, 8.75, 1.26], [8.71, 8.88, 8.53], [1.32, 5.17, 2.73], [10.57, 1.71, 0.34], [8.62, 8.73, 1.41], [2.28, 9.92, 3.26], [9.66, 8.87, 5.56], [10.27, 3.87, 5.59], [6.06, 0.49, 10.22], [6.35, 2.19, 7.72]]}}, "density": {"method": "The volume that VASP's r²SCAN+rVV10 gave after the learned potential's quench.", "known_error": "It was 4% from the measured density (root mean square) in 45 oxide glasses and dense films.", "g_per_cm3": 2.1}, "thermal_conductivity": {"method": "Calculated by the harmonic theory of Allen and Feldman, in r²SCAN+rVV10 without spin, by our plane-wave PAW DFT code. That relaxed the cell's atoms again at its volume, to 0.003 eV/Å, and found its force constants by perturbation theory, at 500 eV and Γ. They were interpolated to 4×4×4 wavevectors, with the long-ranged forces of the Born charges. A mode's diffusivity sums its couplings to the others by the heat flux, and we gave that sum's delta function a Gaussian's standard deviation of 1.7 meV, which is four spacings of the lower half of the modes. The modes have Bose–Einstein statistics, and the structure is frozen at every temperature. Anharmonicity, the long free paths of sound waves, any electrons' heat and a film's interfaces are left out.", "known_error": "It usually reads low, and it failed its check on films. For about 55 bulk oxide glasses at room temperature, it gave a median 0.8 of the measured value, and 0.65 to 1.1 for eight in ten. About a quarter of those were measured as diffusivities, which we multiplied by our own heat capacities. For 19 oxide and nitride films the median was 0.8 too, but that range was 0.5 to 1.6, and it predicted the changes between one laboratory's films no better than assuming none. In–Zn and In–Ga–Zn oxides read 0.45 to 0.75, and no oxide of Hf or Zr could be checked. Other temperatures are nearly unchecked, and the cold values can be much lower still, as Si₃N₄'s was at 100 K.", "at_300_k_w_per_m_k": 0.792, "along_x_y_and_z_at_300_k_w_per_m_k": [0.907, 0.584, 0.885], "by_temperature_w_per_m_k": {"100 K": 0.407, "150 K": 0.551, "200 K": 0.654, "250 K": 0.731, "300 K": 0.792, "400 K": 0.881, "500 K": 0.941, "600 K": 0.983}}, "dielectric_response": {"method": "Perturbation theory in r²SCAN+rVV10 by our DFT code, on a shifted 2×2×2 mesh, with the ions' part from the harmonic modes at Γ. One soft mode can dominate that part in a cell.", "known_error": "These weren't themselves checked against measurements. In 356 oxide cells both constants were a median 2% above those of a method in VASP, whose static constant erred by about 25% against measured oxides. That one was 1.6 to 1.8 times too high for five of nine films with much La or Zr, and only 0.4 to 0.6 of the four highest measured constants, those of Nb₂O₅, SrTa₂O₆, LaLuO₃ and a bismuth borate.", "electronic_dielectric_constant": 2.13, "static_dielectric_constant": 3.57, "mean_born_charges_e": {"B": 2.26, "O": -1.56, "Si": 3.18}}, "run_times": ["r²SCAN+rVV10 relaxation, perturbation theory with a field and Allen–Feldman sums in our DFT code (104 atoms): 432 s on 16 vCPUs (AMD EPYC)."]}